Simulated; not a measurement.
{"formula": "BaTi6O13", "space_group": "P-1", "property": "Seebeck coefficient against doping and temperature", "of": {"carriers": "holes"}, "method": {"name": "Boltzmann equation at a constant relaxation time, on HSE06's bands with spin–orbit coupling, as our own script fitted them to its levels and r²SCAN's", "program": "The DFT code and BoltzTraP2 26.3.1", "known_error": "In our only tests with gaps over 1 eV in r²SCAN, on three oxides and TiCoSb, whose gaps reach 2.2 eV, it fell short of all 14 measured coefficients, typically by a third. Our checks add no k-points between the lines that a note describes, so a value can occasionally be off by several times what they show, above all where many bands cross near an edge, as in a supercell."}, "notes": ["Each mass is that of one parabolic band with as many holes and the same conductivity or Seebeck coefficient.", "The values without an axis are for grains of all orientations side by side. In so low a symmetry the axes are the conductivity's principal ones, which are found anew at each doping and temperature.", "While one sign of carrier conducts, the coefficient depends on how the relaxation time changes with energy, and not on its length. The second set of values has scattering in proportion to the density of states, which in doped crystals missed measurements by more, nearly always falling short, and sometimes had the wrong sign.", "Doping only moves the Fermi level in the static crystal's bands, which is crude at 10²¹ per cm³. Phonon drag and polarons are left out, and whether the crystal can be so doped or so heated isn't calculated.", "The remaining notes are on the crystal's structure and ground state.", "In a wide-gap oxide of Ti, V, Nb, Ta, Mo or W, the gap in r²SCAN is typically 0 to 15% below the measured edge of absorption, by our tests."], "caution": "Some of these results are doubtful; see the notes after them.", "structure": {"cell": {"a": 7.481, "b": 7.538, "c": 9.893, "alpha": 72.44, "beta": 74.54, "gamma": 60.98}, "sites": [["Ba", "2i", 0.1757, 0.0313, 0.1307], ["Ti", "2i", 0.0919, 0.1554, 0.503], ["Ti", "2i", 0.1813, 0.3715, 0.7517], ["Ti", "2i", 0.2548, 0.5079, 0.2793], ["Ti", "2i", 0.2908, 0.5411, 0.9809], ["Ti", "2i", 0.3692, 0.7247, 0.5028], ["Ti", "2i", 0.4218, 0.9164, 0.7682], ["O", "2i", 0.0472, 0.4147, 0.3743], ["O", "2i", 0.0628, 0.6754, 0.1405], ["O", "2i", 0.1017, 0.8739, 0.5995], ["O", "2i", 0.1302, 0.542, 0.8721], ["O", "2i", 0.1909, 0.7115, 0.3767], ["O", "2i", 0.2236, 0.1513, 0.6397], ["O", "2i", 0.2406, 0.8288, 0.8904], ["O", "2i", 0.3317, 0.9899, 0.3875], ["O", "2i", 0.3442, 0.2925, 0.1395], ["O", "2i", 0.3734, 0.1308, 0.853], ["O", "2i", 0.3818, 0.4457, 0.6092], ["O", "2i", 0.4446, 0.5828, 0.117], ["O", "2i", 0.4827, 0.2763, 0.3666]], "relaxed_in": "r²SCAN", "starting_structure": "a measured one from the Crystallography Open Database"}, "values": {"net_doping_per_cm3": [1e+18, 1e+19, 1e+20, 1e+21], "seebeck_coefficient_microvolt_per_K": {"300 K": [639, 441, 249, 100], "600 K": [751, 553, 357, 174], "900 K": [807, 608, 410, 218]}, "seebeck_coefficient_with_scattering_by_density_of_states_microvolt_per_K": {"300 K": [570, 372, 177, 14], "600 K": [672, 474, 277, 93], "900 K": [736, 538, 340, 149]}, "seebeck_coefficient_by_axis_microvolt_per_K": {"best conducting": {"300 K": [637, 439, 246, 85], "600 K": [735, 537, 340, 157], "900 K": [792, 594, 396, 208]}, "second": {"300 K": [630, 432, 242, 114], "600 K": [771, 573, 378, 200], "900 K": [824, 625, 427, 229]}, "third": {"300 K": [658, 460, 271, 126], "600 K": [767, 569, 372, 181], "900 K": [815, 617, 419, 226]}}, "conductivity_over_relaxation_time_1e18_per_ohm_m_s": {"300 K": [0.0079, 0.078, 0.74, 5.0], "600 K": [0.0042, 0.042, 0.41, 3.4], "900 K": [0.0028, 0.028, 0.28, 2.5]}, "conductivity_over_relaxation_time_by_axis_1e18_per_ohm_m_s": {"best conducting": {"300 K": [0.013, 0.13, 1.3, 8.3], "600 K": [0.0067, 0.067, 0.65, 5.1], "900 K": [0.0041, 0.041, 0.4, 3.5]}, "second": {"300 K": [0.0062, 0.062, 0.58, 3.6], "600 K": [0.0034, 0.034, 0.34, 2.9], "900 K": [0.0025, 0.025, 0.25, 2.3]}, "third": {"300 K": [0.0039, 0.039, 0.38, 2.9], "600 K": [0.0026, 0.026, 0.25, 2.1], "900 K": [0.0018, 0.018, 0.18, 1.6]}}, "fermi_level_below_the_valence_band_top_eV": {"300 K": [-0.13, -0.07, -0.01, 0.08], "600 K": [-0.34, -0.22, -0.1, 0.03], "900 K": [-0.57, -0.4, -0.22, -0.03]}, "conductivity_mass_in_electron_masses": {"300 K": [3.6, 3.6, 3.8, 5.7], "600 K": [6.7, 6.7, 6.8, 8.3], "900 K": [10, 10, 10, 11]}, "seebeck_mass_in_electron_masses": {"300 K": [3.1, 3.1, 3.1, 3.6], "600 K": [3.7, 3.7, 3.7, 3.8], "900 K": [3.8, 3.8, 3.8, 3.7]}, "highest_power_factor_over_relaxation_time_1e10_W_per_m_K2_s": {"300 K": 5.7, "600 K": 10, "900 K": 12}, "doping_at_that_power_factor_per_cm3": {"300 K": 4e+20, "600 K": 1e+21, "900 K": 1e+21}, "seebeck_coefficient_at_that_power_factor_microvolt_per_K": {"300 K": 155, "600 K": 177, "900 K": 218}, "gap_of_these_bands_eV": 4.3}, "ground_state": {"method": "r²SCAN", "program": "dft", "energy_above_hull_meV_per_atom": 1, "magnetic_order": "none"}, "notes_on_the_results": {"notes": ["The bands are r²SCAN's, corrected by a fit to HSE06's own levels at 37 k-points. Near the edges the fit misses a point that is left out of it by about 6 meV, on average.", "The bands have a gap of 4.30 eV, against a gap of 3.14 eV in r²SCAN with spin–orbit coupling.", "Within 0.3 eV of their top, the valence bands have maxima at the zone-boundary point k = (0, 0, 0.5) (one valley), at Γ (one valley, 0.13 eV lower), at a point near k = (0.28, 0.3, 0.6) (2 valleys, 0.14 eV lower), at a point near k = (0, 0.18, 0.17) (2 valleys, 0.17 eV lower) and further off at other points. Here k is in the reciprocal axes of the conventional cell. Valleys with a barrier of under 15 meV between them count as one. Where two bands cross, the interpolation can make the crossing look like a valley.", "The sums count the calculated bands' states within 1.2 eV of the band edges, with BoltzTraP2's limit on the Fermi function's argument (fd._FD_XMAX) set to 60. For the second set, our script finds the mean squared velocity at each energy in bins of 0.005 meV, on up to eight randomly shifted k-meshes.", "BoltzTraP2 interpolated the bands from 374 k-points that symmetry leaves distinct, and misses further points near the edges by about 3 meV. The crystal's lattice planes lie up to 9.3 Å apart, so each k-point near a band edge was put on a line of 12 across the zone, at right angles to those planes. As a check, the sums were repeated with lines of half as many, and with a Fourier series that is smoother from one line to the next, each time with other random shifts. That changes the given tables of Seebeck coefficients and conductivities by 4% or less, with a coefficient's size taken as at least 86 μV/K and at most 500.", "The highest power factor is sought among the dopings of 10¹⁷ to 10²¹ per cm³ that give the coefficient the carriers' own sign, and leave the Fermi level within 0.5 eV of the gap. At 900 K it is still rising at one of those limits."]}, "run_times": {"this_property": ["r²SCAN+SOC single point with band energies, 13 runs (40 atoms, 3×3×3 k-mesh): from 55 s (bands at 7 k-points) to 11 min (bands at 40 k-points) on 16 vCPUs, summing to 48 min.", "Gaussian-process model of a hybrid's correction to the bands, 3 runs: 1 to 2 s each on 4 vCPUs (AMD EPYC), summing to 5 s.", "HSE06+SOC single point with band energies, 5 runs (40 atoms, 12 k-points, bands at 6 k-points, light settings): 4.2 to 5.0 min each on 32 vCPUs (AMD EPYC), summing to 23 min.", "BoltzTraP2, band interpolation and Boltzmann transport, 3 runs (40 atoms, 42 bands): from 43 s (188 irreducible k-points) to 57 s (374 irreducible k-points) on 4 vCPUs (Intel Xeon), summing to 2.5 min.", "BoltzTraP2, band interpolation and search for valleys (40 atoms, 42 bands, 104 irreducible k-points): 2 s on 4 vCPUs (Intel Xeon).", "Together these used 25 vCPU-hours."]}}